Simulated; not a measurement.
{"formula": "Ti2Cu", "space_group": "I4/mmm", "property": "orbital make-up of the electronic states", "method": {"name": "r²SCAN, with Löwdin's projections of the states", "program": "our DFT code", "known_error": "In our tests on 61 crystals, our DFT code and VASP agreed within 0.05 eV on a centre and 1 point on a share nine times in ten, but another choice of orbitals often changes a share by 10 to 60% of itself, and typically moves a centre by 0.1 eV, or by 0.3 for an early metal's d and 0.7 for a metal's p."}, "notes": ["Our DFT code projects the states on free atoms' orbitals, made orthogonal by Löwdin's method, and our own script averages over energy, so counts and shares are approximate.", "A shell's centre is the mean energy of the middle 80% of its filled states, over all its element's atoms, and its marks are the means around their 10% and 90% points. Its count includes its share of the bonds, so a formally empty shell has one too.", "Energies are from the Fermi level, and states are counted down to −12 eV, or −17 for Ti 3d. A shell may have gaps between its marks, so its centre is a mean and needn't be a level. Weight in a distant band can pull a mark far out, and the centre too.", "Densities of states are of both spins, and are converged to about 5%, except beside narrow peaks and in dips. Those at the Fermi level are averaged over about 0.1 eV, so beside a steep edge they take in its tail.", "The rest of the states lies in shells that aren't named, such as most elements' outer s, or in no orbital, as between the atoms. Most metals' empty p shells aren't projected on, so their neighbours' counts and shares take in part of that weight."], "structure": {"cell": {"a": 2.922, "c": 10.681}, "sites": [["Ti", "4e", 0, 0, 0.3387], ["Cu", "2a", 0, 0, 0]], "relaxed_in": "r²SCAN", "starting_structure": "a calculated one from the Materials Project"}, "values": {"filled_shells": {"Ti 3d": {"electrons_per_atom": 3.0, "centre_eV": -1.46, "lower_mark_eV": -3.7, "upper_mark_eV": -0.5}, "Cu 3d": {"electrons_per_atom": 9.7, "centre_eV": -3.55, "lower_mark_eV": -4.1, "upper_mark_eV": -2.5}}, "states_at_the_fermi_level_per_eV_per_atom": 0.45, "mean_states_per_eV_per_atom_in_ranges_from_the_fermi_level": {"−1.5 to 0 eV": 1.1, "−0.3 to 0 eV": 0.44, "0 to 0.3 eV": 0.52, "0 to 1.5 eV": 1.34}, "shares_at_the_fermi_level_percent": {"Ti 3d": 56, "Cu 3d": 4, "the rest": 39}, "states_at_the_fermi_level_per_eV_per_atom_of_its_element": {"Ti 3d": 0.38, "Cu 3d": 0.059}}, "ground_state": {"method": "r²SCAN", "program": "our DFT code", "energy_above_hull_meV_per_atom": 0, "magnetic_order": "none"}, "notes_on_the_results": {"notes": ["Within 1.5 eV of the Fermi level the density of states, per eV and atom and averaged over about 0.1 eV, is highest (2.39) at +1.30 eV. Within 1.5 eV of the Fermi level it is lowest (0.41) at −0.25 eV."]}, "run_times": {"this_property": ["Our DFT code, r²SCAN single point with density of states (3 atoms, 13×13×13 k-mesh, 23×23×23 k-mesh for the density of states): 17 s on 4 vCPUs (AMD EPYC)."]}}